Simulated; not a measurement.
{"formula": "Na4Al3Ge3O12Cl", "space_group": "P-43n", "property": "electric field gradients and quadrupole couplings", "method": {"name": "r²SCAN", "program": "dft", "known_error": "In our tests on 74 crystals, 83 quadrupole couplings of various elements lay typically 10% from the measured ones, and within 25% four times in five, though small ones can be far off."}, "notes": ["The gradients are for atoms at rest. Vzz is the tensor's principal value of largest size. A coupling is the size of eQVzz/h, for the isotope's tabulated quadrupole moment Q (Stone, IAEA, INDC(NDS)-0833, 2021).", "The remaining notes are on the crystal's structure and ground state.", "The gap in r²SCAN is typically 20 to 30% too narrow, by our tests."], "values": {"sites": {"Na": {"Vzz_1e21_V_per_m2": -0.112, "asymmetry": 0.0, "isotope": "23Na", "quadrupole_coupling_size_MHz": 0.282, "highest_NQR_line_MHz": 0.141}, "Al": {"Vzz_1e21_V_per_m2": -0.089, "asymmetry": 0.0, "Vzz_axis": "along ⟨100⟩", "isotope": "27Al", "quadrupole_coupling_size_MHz": 0.316, "highest_NQR_line_MHz": 0.095}, "Ge": {"Vzz_1e21_V_per_m2": 0.25, "asymmetry": 0.0, "isotope": "73Ge", "quadrupole_coupling_size_MHz": 1.17, "highest_NQR_line_MHz": 0.195}, "O": {"Vzz_1e21_V_per_m2": 9.05, "asymmetry": 0.27, "isotope": "17O", "quadrupole_coupling_size_MHz": 5.6, "highest_NQR_line_MHz": 1.66}, "Cl": {"Vzz_1e21_V_per_m2": 0.0}}}, "structure": {"cell": {"a": 9.031}, "sites": [["Na", "8e", 0.1729, 0.1729, 0.1729], ["Al", "6c", 0.25, 0.5, 0], ["Ge", "6d", 0.25, 0, 0.5], ["O", "24i", 0.0746, 0.3572, 0.6434], ["Cl", "2a", 0, 0, 0]], "relaxed_in": "r²SCAN", "starting_structure": "a measured one from the Crystallography Open Database"}, "ground_state": {"method": "r²SCAN", "program": "dft", "energy_above_hull_meV_per_atom": 0, "magnetic_order": "none"}, "notes_on_the_results": {"notes": ["Among the atoms of Al, Vzz lies along 3 different directions.", "By Löwdin's projections, Al's p orbital along the axis of Vzz holds 0.39 electrons, and the two across it 0.40 each on average. These counts move charge from anions to cations, so they compare only between sites with like neighbours, and to about 0.03 electron. In our tests an imbalance of under 0.2 electron followed the gradient poorly."]}, "run_times": {"this_property": ["r²SCAN single point with electric field gradients (46 atoms, 54 k-points): 16 s on 16 vCPUs (AMD EPYC).", "r²SCAN single point (46 atoms, 54 k-points): 20 s on 16 vCPUs (AMD EPYC).", "Together these used 9.6 vCPU-minutes."]}}